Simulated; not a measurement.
{"formula": "KNaBe2F6", "space_group": "C2/c", "property": "band gap", "method": {"name": "HSE06, without phonons or spin–orbit coupling, but for the values that name the coupling", "program": "dft"}, "notes": ["Coordinates of k are in the reciprocal axes of the conventional cell."], "structure": {"cell": {"a": 9.879, "b": 9.852, "c": 5.098, "beta": 99.9}, "sites": [["K", "4e", 0, 0.1894, 0.25], ["Na", "4e", 0, 0.6024, 0.25], ["Be", "8f", 0.2177, 0.0842, 0.786], ["F", "8f", 0.1271, 0.419, 0.1632], ["F", "8f", 0.1494, 0.2206, 0.734], ["F", "8f", 0.1622, 0.0107, 0.0288]], "relaxed_in": "r²SCAN", "starting_structure": "a calculated one from the Alexandria database"}, "values": {"band_gap_eV": 9.67, "gap_type": "direct", "valence_top_at": "Γ", "conduction_bottom_at": "Γ", "least_direct_gap_eV": 9.67, "band_gap_with_spin_orbit_eV": 9.67}, "ground_state": {"method": "r²SCAN", "program": "dft", "energy_above_hull_meV_per_atom": 0, "band_gap_eV": 8.27, "magnetic_order": "none"}, "notes_on_the_results": {"notes": ["The valence bands are as high at the zone-boundary point k = (0, 1, 0), to within 0.01 eV.", "Spin–orbit coupling doesn't change the gap in r²SCAN on this structure, and so is taken not to change HSE06's."], "on_the_method": {"known_error": "In our tests on 19 halides to which it gave over 6 eV, HSE06 was 2 eV narrower than the measured gap on average."}}, "run_times": {"this_property": ["HSE06 single point with band energies (20 atoms, 24 k-points, bands at 4 k-points): 20 s on 16 vCPUs (Intel Xeon).", "r²SCAN+SOC single point with band energies (20 atoms, 40 k-points, with a search for the band edges over many further k-points): 18 s on 16 vCPUs (Intel Xeon).", "Together these used 10 vCPU-minutes.", "Of these, the runs added for a study of the band edges with spin–orbit coupling (methods run: r²SCAN+SOC) used 4.8 vCPU-minutes.", "A calculation may also rest on runs that weren't added for it."]}}